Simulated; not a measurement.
{"formula": "Ba3InRu2O9", "space_group": "P6_3/mmc", "property": "band gap", "method": {"name": "HSE06, without phonons or spin–orbit coupling", "program": "dft", "known_error": "In our one test on a magnet of a 4d or 5d metal HSE06's gap was about 2 eV wider than the measured one, and in 44 magnetic insulators of 3d metals it missed by 0.7 eV on average."}, "notes": ["HSE06 with spin–orbit coupling isn't set up here for magnets.", "Spin–orbit coupling, which is left out, may change this gap.", "The remaining notes are on the crystal's structure and ground state.", "r²SCAN can choose the wrong magnetic order, or give one to a crystal that really has none."], "caution": "The crystal's structure or ground state is in some doubt; see the notes after the results.", "structure": {"cell": {"a": 5.855, "c": 14.258}, "sites": [["Ba", "2b", 0, 0, 0.25], ["Ba", "4f", "1/3", "2/3", 0.0926], ["In", "2a", 0, 0, 0], ["Ru", "4f", "1/3", "2/3", 0.6603], ["O", "6h", 0.5117, 0.0234, 0.25], ["O", "12k", 0.1721, 0.3442, 0.5865]], "relaxed_in": "r²SCAN", "starting_structure": "a measured one from the Crystallography Open Database"}, "values": {"band_gap_eV": 1.57, "gap_type": "indirect", "valence_top_at": "K", "conduction_bottom_at": "L", "least_direct_gap_eV": 1.65, "least_direct_gap_at": "M", "band_gap_with_spin_orbit_eV": null}, "ground_state": {"method": "r²SCAN", "program": "dft", "energy_above_hull_meV_per_atom": 0, "band_gap_eV": 0.64, "magnetic_order": "antiferromagnetic"}, "notes_on_the_results": {"notes": ["The remaining notes are on the crystal's structure and ground state.", "The ground state leaves out spin–orbit coupling, which is strong on Ru, and can change or remove the moments, and with them the order and any gap."]}, "run_times": {"this_property": ["HSE06 single point with band energies (30 atoms, 32 k-points, bands at 3 k-points, spin-polarised): 2.2 min on 16 vCPUs (AMD EPYC)."]}}